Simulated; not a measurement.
{"formula": "K3Mn2SnBr9", "space_group": "P-3m1", "property": "magnetic ground state among collinear orders", "method": {"name": "r²SCAN+U+rVV10 (U = 1.7 eV on Mn)", "program": "dft", "known_error": "On oxides and halides with a U in our tests, it told rightly whether a magnet has a net moment or is an antiferromagnet in 158 of 184, missed measured ordered moments by 0.3 μB on average, and gave an order to 10 of 11 that really have none. Its competing phases and elements may have used any of our builds. Put on one zero, their energies agreed within 0.13 meV per atom in nine of ten, but about one magnetic run in fifty ended in another state."}, "notes": ["The moments are spins alone, and a site's is that within a sphere whose radius is about 0.4 of its atom's shortest bond.", "The values with spin–orbit coupling rest on a further run, with no atom moved and the spins started along c. All the others leave it out.", "In our tests on five chlorides and bromides, the gap in r²SCAN with a U was up to 1.5 eV too narrow."], "caution": "Some of these results are doubtful; see the notes after them.", "values": {"magnetic_order": "antiferromagnetic", "kind_of_order_is_decided_in_this_method": true, "net_moment_μB_per_formula_unit": 0.0, "site_moments_μB": {"Mn": [4.49, -4.49]}, "with_spin_orbit": {"sizes_of_spin_moments_μB": {"Mn": 4.49}}, "without_it_on_the_same_k_points": {"sizes_of_spin_moments_μB": {"Mn": 4.49}}, "list_of_orders": [{"order": "the ground state's order (spins opposed in all of the Mn–Mn pairs at 5.38 Å and all at 7.93 Å)", "energy_meV_per_magnetic_atom": -14.3}, {"order": "spins opposed in all of the Mn–Mn pairs at 5.38 Å and none at 7.93 Å", "energy_meV_per_magnetic_atom": -12.0}, {"order": "spins opposed in 2/3 of the Mn–Mn pairs at 5.38 Å and 1/3 at 7.93 Å", "energy_meV_per_magnetic_atom": -10.9}, {"order": "spins opposed in 2/3 of the Mn–Mn pairs at 5.38 Å and 2/3 at 7.93 Å", "energy_meV_per_magnetic_atom": -7.8}, {"order": "parallel spins", "energy_meV_per_magnetic_atom": 0}]}, "structure": {"cell": {"a": 7.64, "c": 9.656}, "sites": [["K", "1a", 0, 0, 0], ["K", "2d", "1/3", "2/3", 0.2915], ["Mn", "2d", "1/3", "2/3", 0.841], ["Sn", "1b", 0, 0, 0.5], ["Br", "3e", 0.5, 0, 0], ["Br", "6i", 0.1705, 0.8295, 0.6854]], "relaxed_in": "r²SCAN+U+rVV10 (U = 1.7 eV on Mn)", "starting_structure": "a calculated one from the Alexandria database"}, "ground_state": {"method": "r²SCAN+U+rVV10", "program": "dft", "energy_above_hull_meV_per_atom": 79}, "notes_on_the_results": {"notes": ["By their coarse meshes of k-points, the list's energies can be several meV off.", "Spins are opposed in all of the Mn–Mn pairs at 5.37 Å and in none at 7.64 Å. The spins form alternating (001) layers, 3.1 to 6.6 Å apart. The pairs that Br bridges at over 140° are Mn–Br–Mn at 5.37 Å (180°), all opposed.", "This is the lowest state found from eight collinear starts. The list's distances and energies, per Mn, are from rougher runs with fewer k-points, on the structure relaxed from parallel spins. With the two compared states relaxed and with the full k-points, this state lies 14.8 meV per Mn below parallel spins. In rougher runs, whose k-points may differ, another magnetic order lies only 2.3 meV per Mn above the one that is given, and has a gap in r²SCAN+U+rVV10 that is about 0.4 eV narrower. The list leaves out further states, from −7.4 up."]}}